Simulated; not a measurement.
{"material": "monolayer phosphorene on HfSiS", "family": "contacts to monolayer semiconductors", "design": {"channel": "phosphorene", "contact": "HfSiS", "face": null}, "system": "monolayer phosphorene on HfSiS", "channel": "phosphorene", "contact": "HfSiS", "contact_structure": "ZrSiS type", "contact_face": "(001)", "method": "One unstrained sheet on a slab of the contact, relaxed in r²SCAN+rVV10 by our DFT code, with 0.1 eV of Gaussian smearing, from a structure that the learned potential PET-MAD had chosen and relaxed. The free sheet's HSE06 band edges, with spin–orbit shifts from r²SCAN in VASP, are placed by the electrostatic potential at the sheet's innermost atoms. The values are the cells' weighted mean.", "check_against_measurements": {"summary": "Against published spectra of 18 monolayers on clean conductors (such as those of Bruix et al.), hole barriers were 0.20 eV off (root mean square, and 0.64 at worst), and the change from one channel to another 0.13 eV off, while three monolayer transistors' electron barriers (Xing et al. and Liu et al.) were 0.16 to 0.63 eV under the calculated ones. The change from one contact to another is much less sure: in those spectra it was 0.23 eV off, no better than predicting no change (0.20), and in devices, mostly of thicker flakes that were calculated as one sheet, it was 0.34 eV off against 0.42, a gain that rests on one laboratory's series, with only 5 of 14 large calculated changes measured at half their size or more. One more measured contact gave no result, as its relaxation didn't settle. A later comparison, with one spectrum each of MoSSe, WSSe, PtTe₂, phosphorene, arsenene and PbI₂ (such as that of Sakano et al.), was worse: their hole barriers were 0.38 eV off (0.73 for phosphorene), and a change of channel 0.41 eV, against 0.73 for predicting none. Beyond those, only the dichalcogenides of Mo and W, PtSe₂, InSe and GaSe were compared. The other properties, the metallic compounds and most of the other contacts weren't.", "properties": {"electron barrier": {"bar": "missed, with an error of 0.23 eV in a change of contact in spectra, against 0.20 for predicting no change, though it met the bar in devices and, over all the spectra, for a change of channel", "least_change_taken_as_resolved": "0.45 eV"}, "hole barrier": {"bar": "missed, with an error of 0.23 eV in a change of contact in spectra, against 0.20 for predicting no change, though it met the bar in devices and, over all the spectra, for a change of channel", "least_change_taken_as_resolved": "0.45 eV"}}, "failed": {"a barrier's change between two contacts, against spectra": "an error in a change of 0.23 eV, against a bar of 0.40 and 0.20 for predicting no change, though it beat that against devices"}}, "limits": "This is an ideal, clean and static contact to an undoped sheet, unlike a metal that is evaporated straight onto one. The free sheet's edges are moved rigidly, which leaves out the contact's screening of the gap and the mixing of their states. Barriers read from transistors can be far lower. Only pure Fe, Co and Ni have spin, and no charge density wave is looked for, though a contact's free top layer can relax into one. The sheet can shift one thin slab's work function by up to about 0.3 eV.", "definitions": "The electron barrier is the sheet's conduction edge less the Fermi level, and the hole barrier the Fermi level less its valence edge. The spacing is between the two facing planes of atoms. The work of separation parts the two without letting either relax.", "free_sheet": {"structure": "black phosphorus", "lattice_A": [3.287, 4.587], "ionisation_energy_eV": 5.432, "electron_affinity_eV": 3.915}, "values": {"electron_barrier_eV": 0.788, "hole_barrier_eV": 0.73, "work_function_of_slab_underside_eV": 4.747, "vacuum_level_change_on_adding_sheet_eV": -0.02, "rigid_work_of_separation_J_per_m2": 0.306, "spacing_between_outer_planes_A": 3.345}, "cells": [{"contact_thickness": "2 layers", "contact_strains": [0.044, -0.0287], "area_A2": 75.37, "weight": 1, "values": {"electron_barrier_eV": 0.788, "hole_barrier_eV": 0.73, "work_function_of_slab_underside_eV": 4.747, "vacuum_level_change_on_adding_sheet_eV": -0.02, "rigid_work_of_separation_J_per_m2": 0.306, "spacing_between_outer_planes_A": 3.345}, "largest_force_eV_per_A": 0.011, "structure_from_learned_potential": {"cell_A": [[-6.573, 4.587, 0.0], [-3.287, -9.173, 0.0], [0.0, 0.0, 33.654]], "symbols": ["P", "P", "P", "P", "P", "P", "P", "P", "P", "P", "P", "P", "P", "P", "P", "P", "P", "P", "P", "P", "S", "S", "S", "S", "S", "S", "Hf", "Hf", "Hf", "Hf", "Hf", "Hf", "Si", "Si", "Si", "Si", "Si", "Si", "Si", "Si", "Si", "Si", "Si", "Si", "Hf", "Hf", "Hf", "Hf", "Hf", "Hf", "S", "S", "S", "S", "S", "S", "S", "S", "S", "S", "S", "S", "Hf", "Hf", "Hf", "Hf", "Hf", "Hf", "Si", "Si", "Si", "Si", "Si", "Si", "Si", "Si", "Si", "Si", "Si", "Si", "Hf", "Hf", "Hf", "Hf", "Hf", "Hf", "S", "S", "S", "S", "S", "S"], "positions_A": [[-12.349, -4.594, 26.616], [-10.715, -3.119, 26.652], [-10.71, -2.284, 24.579], [-12.346, -0.806, 24.581], [-12.341, 0.033, 26.653], [-10.706, 1.506, 26.602], [-10.696, 2.291, 24.504], [-12.357, 3.745, 24.464], [-9.06, -4.57, 26.654], [-7.421, -3.101, 26.641], [-7.443, -2.296, 24.552], [-9.074, -0.819, 24.578], [-9.06, 0.048, 26.637], [-7.407, 1.488, 26.54], [-7.412, 2.342, 24.464], [-9.07, 3.798, 24.516], [-5.789, 0.008, 26.542], [-4.137, 1.449, 26.637], [-4.123, 2.317, 24.579], [-5.753, 3.794, 24.566], [-0.008, 0.005, 21.141], [-4.933, 1.531, 21.14], [-3.286, -1.529, 21.134], [-1.64, -4.589, 21.14], [-6.563, -3.063, 21.141], [-4.929, -6.116, 21.14], [-0.814, -2.295, 20.175], [-5.754, -0.764, 20.175], [-4.107, -3.823, 20.169], [-2.46, -6.881, 20.17], [-7.394, -5.351, 20.17], [-2.461, 0.764, 20.169], [-5.752, 3.058, 18.061], [-4.109, 0.001, 18.062], [-2.464, -3.057, 18.062], [-7.395, -1.528, 18.061], [-5.751, -4.586, 18.06], [-4.108, -7.644, 18.06], [-1.644, -0.766, 18.046], [-6.574, 0.764, 18.045], [-4.932, -2.293, 18.046], [-3.288, -5.352, 18.045], [-8.218, -3.822, 18.044], [-3.288, 2.293, 18.045], [0.0, 0.0, 15.925], [-4.93, 1.529, 15.925], [-3.287, -1.529, 15.925], [-1.643, -4.586, 15.925], [-6.573, -3.058, 15.925], [-4.93, -6.115, 15.925], [-0.822, -2.293, 15.035], [-5.752, -0.764, 15.035], [-4.108, -3.822, 15.035], [-2.465, -6.88, 15.035], [-7.395, -5.351, 15.035], [-2.465, 0.764, 15.035], [0.0, 0.0, 13.115], [-4.93, 1.529, 13.115], [-3.287, -1.529, 13.115], [-1.643, -4.586, 13.115], [-6.573, -3.058, 13.115], [-4.93, -6.115, 13.115], [-0.822, -2.293, 12.227], [-5.752, -0.764, 12.227], [-4.108, -3.822, 12.227], [-2.465, -6.88, 12.227], [-7.395, -5.351, 12.227], [-2.465, 0.764, 12.227], [-5.752, 3.058, 10.096], [-4.108, 0.0, 10.096], [-2.465, -3.058, 10.096], [-7.395, -1.529, 10.096], [-5.752, -4.586, 10.096], [-4.108, -7.644, 10.096], [-1.643, -0.764, 10.096], [-6.573, 0.764, 10.096], [-4.93, -2.293, 10.096], [-3.287, -5.351, 10.096], [-8.217, -3.822, 10.096], [-3.287, 2.293, 10.096], [0.0, 0.0, 7.976], [-4.93, 1.529, 7.976], [-3.287, -1.529, 7.976], [-1.643, -4.586, 7.976], [-6.573, -3.058, 7.976], [-4.93, -6.115, 7.976], [-0.822, -2.293, 7.0], [-5.752, -0.764, 7.0], [-4.108, -3.822, 7.0], [-2.465, -6.88, 7.0], [-7.395, -5.351, 7.0], [-2.465, 0.764, 7.0]]}, "structure_after_dft": {"cell_A": [[-6.573, 4.587, 0.0], [-3.287, -9.173, 0.0], [0.0, 0.0, 33.654]], "symbols": ["P", "P", "P", "P", "P", "P", "P", "P", "P", "P", "P", "P", "P", "P", "P", "P", "P", "P", "P", "P", "S", "S", "S", "S", "S", "S", "Hf", "Hf", "Hf", "Hf", "Hf", "Hf", "Si", "Si", "Si", "Si", "Si", "Si", "Si", "Si", "Si", "Si", "Si", "Si", "Hf", "Hf", "Hf", "Hf", "Hf", "Hf", "S", "S", "S", "S", "S", "S", "S", "S", "S", "S", "S", "S", "Hf", "Hf", "Hf", "Hf", "Hf", "Hf", "Si", "Si", "Si", "Si", "Si", "Si", "Si", "Si", "Si", "Si", "Si", "Si", "Hf", "Hf", "Hf", "Hf", "Hf", "Hf", "S", "S", "S", "S", "S", "S"], "positions_A": [[-12.344, -4.603, 26.599], [-10.711, -3.115, 26.633], [-10.705, -2.284, 24.544], [-12.34, -0.794, 24.544], [-12.333, 0.04, 26.631], [-10.699, 1.526, 26.596], [-10.691, 2.292, 24.48], [-12.353, 3.755, 24.439], [-9.054, -4.572, 26.63], [-7.416, -3.089, 26.627], [-7.444, -2.289, 24.524], [-9.074, -0.805, 24.543], [-9.058, 0.049, 26.617], [-7.402, 1.498, 26.532], [-7.403, 2.342, 24.441], [-9.064, 3.806, 24.483], [-5.782, 0.01, 26.531], [-4.127, 1.459, 26.621], [-4.111, 2.314, 24.547], [-5.74, 3.799, 24.528], [-0.014, 0.008, 21.166], [-4.937, 1.535, 21.163], [-3.287, -1.529, 21.152], [-1.636, -4.592, 21.163], [-6.559, -3.065, 21.167], [-4.93, -6.115, 21.161], [-0.819, -2.295, 20.186], [-5.754, -0.763, 20.186], [-4.11, -3.823, 20.179], [-2.464, -6.882, 20.177], [-7.396, -5.349, 20.177], [-2.463, 0.766, 20.179], [-5.753, 3.058, 18.069], [-4.109, 0.001, 18.069], [-2.464, -3.058, 18.069], [-7.393, -1.529, 18.069], [-5.751, -4.587, 18.069], [-4.109, -7.644, 18.069], [-1.642, -0.765, 18.054], [-6.573, 0.765, 18.055], [-4.931, -2.293, 18.054], [-3.287, -5.351, 18.054], [-8.217, -3.822, 18.054], [-3.287, 2.294, 18.054], [0.0, 0.0, 15.917], [-4.93, 1.529, 15.917], [-3.287, -1.529, 15.917], [-1.643, -4.586, 15.917], [-6.573, -3.058, 15.917], [-4.93, -6.115, 15.917], [-0.822, -2.293, 15.037], [-5.752, -0.764, 15.037], [-4.108, -3.822, 15.037], [-2.465, -6.88, 15.037], [-7.395, -5.351, 15.037], [-2.465, 0.764, 15.037], [0.0, 0.0, 13.13], [-4.93, 1.529, 13.13], [-3.287, -1.529, 13.13], [-1.643, -4.586, 13.13], [-6.573, -3.058, 13.13], [-4.93, -6.115, 13.13], [-0.822, -2.293, 12.251], [-5.752, -0.764, 12.251], [-4.108, -3.822, 12.251], [-2.465, -6.88, 12.251], [-7.395, -5.351, 12.251], [-2.465, 0.764, 12.251], [-5.752, 3.058, 10.105], [-4.108, 0.0, 10.105], [-2.465, -3.058, 10.105], [-7.395, -1.529, 10.105], [-5.752, -4.586, 10.105], [-4.108, -7.644, 10.105], [-1.643, -0.764, 10.105], [-6.573, 0.764, 10.105], [-4.93, -2.293, 10.105], [-3.287, -5.351, 10.105], [-8.217, -3.822, 10.105], [-3.287, 2.293, 10.105], [0.0, 0.0, 7.986], [-4.93, 1.529, 7.986], [-3.287, -1.529, 7.986], [-1.643, -4.586, 7.986], [-6.573, -3.058, 7.986], [-4.93, -6.115, 7.986], [-0.822, -2.293, 6.994], [-5.752, -0.764, 6.994], [-4.108, -3.822, 6.994], [-2.465, -6.88, 6.994], [-7.395, -5.351, 6.994], [-2.465, 0.764, 6.994]]}}], "run_times": ["starting structure from the learned potential PET-MAD (92 atoms): 32 s on 16 vCPUs (AMD EPYC).", "r²SCAN+rVV10 relaxation in our DFT code (92 atoms): 486 s on 16 vCPUs (Intel Xeon).", "r²SCAN+rVV10 single point in our DFT code (92 atoms): 239 s on 60 vCPUs (AMD EPYC).", "r²SCAN+rVV10 single points on the whole and its two parts in our DFT code (92 atoms): 316 s on 16 vCPUs (Intel Xeon)."]}